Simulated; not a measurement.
{"formula": "La2FeAl", "space_group": "Cm", "property": "magnetocrystalline anisotropy and orbital moments", "method": {"name": "r²SCAN with spin–orbit coupling, in the projected form, by second variation, summed by tetrahedra", "program": "dft", "known_error": "On 20 ferromagnetic metals in our tests, given their measured structures and orders, it had the measured easy direction for 16 and the anisotropy constant within a factor of two for 10, but another order can reverse its sign. r²SCAN has no unique form for spins that can tilt. On 60 random magnets with small cells, in the DFT code but with smearing, older PAW data and coarser k-meshes, the spin–orbit part in its multicollinear form, which we trust less, differed from the projected form's by a median of 21%, and had the other sign for 6. In the projected form, second variation came within 10% of self-consistent runs for 56 of the 58 of those that had both."}, "notes": ["The anisotropy is for 0 K, and includes the dipolar energy. We haven't tested the orbital moments against measurements.", "An element's sites are numbered as they come in the structure.", "The remaining notes are on the crystal's structure and ground state.", "r²SCAN puts the magnetic metals Cr, Fe and Co too low in energy beside many of their compounds, so one that has been made can seem unstable, most of all where that element is among its competing phases.", "r²SCAN can give a metal moments that are too large, or that the real one lacks, and can choose the wrong order."], "caution": "The crystal's structure or ground state is in some doubt; see the notes after the results.", "values": {"anisotropy_constant_MJ_per_m3": 0.49, "anisotropy_energy_meV_per_magnetic_atom": 0.34, "easy_axis": "b", "hard_axis": "[1 0 −0.22]", "direction_is_clear_of_the_k_point_error": true, "spin_magnetisation_T": 0.14, "orbital_moments_μB": {"spins along b": {"La1": -0.007, "La2": -0.004, "Fe": 0.039, "Al": -0.006}, "spins along [0.43 0 1]": {"La1": -0.01, "La2": -0.007, "Fe": 0.035, "Al": -0.003}}}, "structure": {"cell": {"a": 8.334, "b": 3.625, "c": 7.726, "beta": 106.78}, "sites": [["La", "2a", 0, 0, 0], ["La", "2a", 0.1466, 0, 0.5516], ["Fe", "2a", 0.4744, 0, 0.2713], ["Al", "2a", 0.7743, 0, 0.2785]], "relaxed_in": "r²SCAN", "starting_structure": "a calculated one from the Alexandria database"}, "ground_state": {"method": "r²SCAN", "program": "dft", "energy_above_hull_meV_per_atom": 230, "magnetic_order": "ferromagnetic", "kind_of_order_is_decided_in_this_method": false}, "notes_on_the_results": {"notes": ["Spin–orbit coupling is added to the collinear state by second variation. In r²SCAN the spin moments within atomic spheres are La1 −0.10, La2 −0.08, Fe 1.69, Al −0.06 μB.", "The easiest direction is b. Spins along [0.43 0 1] cost 0.339 meV per magnetic atom more, and along [1 0 −0.22], the hardest, 0.431. The barrier between the first two is K = 0.49 MJ/m³, to within about 0.08 from the k-points and how they are summed.", "In meV per magnetic atom, the energy along [0.43 0 1] less that along b is made of +0.307 from spin–orbit coupling in second variation with smearing, +0.027 from removing the smearing and +0.006 from the dipolar fields between the atoms (without a sample's shape). Half the change in each element's spin–orbit energy is La +0.403, Fe −0.113, Al −0.009. That splits what two elements cause together equally between them, and would add up to the first part if second order were exact.", "Orbital moments are means over a site's atoms, projected on orthogonalised (Löwdin) atomic orbitals, in second variation, and positive where parallel to the atom's spin.", "The anisotropy field 2|K|/M would be 9.0 T and the hardness 5.74, but no field, magnetic hardness or energy product is given as a value where μ₀M is under 0.2 T.", "The dipolar part is summed over the spin density of the run without spin–orbit coupling. It leaves out each atom's field on itself, taking an atom to be all the points that lie nearest to it. With touching spheres as the atoms, it would be +0.010 meV per magnetic atom, in place of +0.006.", "In its projected form, r²SCAN sees the spin density only along the direction that is being tested, so a tilt of the spins away from that direction has no exchange field.", "The finest k-mesh has 10,800 points. The directions' energies are summed on it by tetrahedra, which have no smearing but converge more slowly with the k-mesh. The density, the spin and orbital moments and the elements' shares have a Gaussian smearing of 0.1 eV. The PAW data and the cutoff, of 561 eV, are the defaults of the DFT code.", "The remaining notes are on the crystal's structure and ground state.", "The magnetic order is undecided, since the lowest states are too close to rank with confidence."]}, "run_times": {"this_property": ["r²SCAN single point (4 atoms, 400 k-points, spin-polarised): 92 s on 4 vCPUs (Intel Xeon).", "NumPy and SciPy, dipolar sum over the spin density: 3 s on 4 vCPUs (Intel Xeon).", "r²SCAN single point with force-theorem magnetic anisotropy, continued from the converged state, 2 runs (4 atoms, 400 k-points, spin-polarised): 7.7 min (3,200-point k-mesh for the non-self-consistent bands) and 17 min (10,800-point k-mesh for the non-self-consistent bands) on 4 vCPUs (Intel Xeon).", "Together these used 1.8 vCPU-hours."]}}